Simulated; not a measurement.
{"formula": "MgZnO2", "space_group": "R-3m", "property": "point defect", "of": {"defect": "Li on Mg's site"}, "method": {"name": "HSE06 supercell at one k-point, with the atoms held where r²SCAN left them after a search in PBEsol, and corrected for its size", "program": "VASP 6.6.1, with our DFT code for the band gap and the permittivities, and pydefect 0.10.1 for the correction", "known_error": "Only two deep acceptors' levels were checked, which were 0.06 and 0.13 eV deeper than measured; it binds localised holes less deeply than our study in r²SCAN, by up to 2 eV in the widest gaps."}, "notes": ["Charges from +1 to −1 were calculated, in a supercell of 80 atoms whose images lie 9.9 Å apart. There, at one mean-value k-point, away from Γ, VASP relaxed nine defect structures with PBEsol, and then, with r²SCAN, the best at each charge that the defect held. A relaxation stops, often at its first step in the second functional, once it is predicted to gain under 4 meV more in the first or 8 meV in the second, and that gain is counted. One that runs out of steps may have up to 50 meV left. The size correction (after Kumagai and Oba) uses a static permittivity of 14.0 to 16.5 by axis.", "This Li has no valence electron left to give once the defect's charge is −1, so at +1 the further holes are on the host's atoms. Only the nearest neighbours are listed, so longer bonds may be left out.", "The remaining notes are on the crystal's structure and ground state.", "The gap in r²SCAN is typically 20 to 30% too narrow, by our tests."], "caution": "Some of these results are doubtful; see the notes after them.", "structure": {"cell": {"a": 3.001, "c": 14.626}, "sites": [["Mg", "3a", 0, 0, 0], ["Zn", "3b", 0, 0, 0.5], ["O", "6c", 0, 0, 0.2523]], "relaxed_in": "r²SCAN", "starting_structure": "a calculated one from the Alexandria database"}, "values": {"host_band_gap_eV": 4.47, "stable_charges": null, "transition_levels": [{"charges": "+1/0", "above_valence_band_eV": null, "below_conduction_band_eV": null}, {"charges": "0/-1", "above_valence_band_eV": null, "below_conduction_band_eV": null}]}, "ground_state": {"method": "r²SCAN", "program": "our DFT code", "energy_above_hull_meV_per_atom": 50, "magnetic_order": "none"}, "notes_on_the_results": {"notes": ["VASP then ran HSE06 on three of the defect's structures and on the perfect cell, with the atoms held. Those are the states that were stable in r²SCAN or might become so, and the hybrid hasn't tested any other charge. The valence-band top is the perfect cell's highest level, moved by r²SCAN's step from its k-point to the true top, and the gap of 4.5 eV is HSE06's by our DFT code.", "As the Fermi level rises through the gap, the defect's charge seems to go from +1 to 0, then −1. (+1/0) isn't settled: at a charge of 0, the study in r²SCAN, with self-interaction taken out, traps its hole, and the hybrid binds it less than that study does, and by under 0.6 eV if at all, on a structure from that study. The charge of +1 may not be stable at all, since the state at a charge of 0 may lie lower. (0/−1) isn't settled: at a charge of 0, the study in r²SCAN, with self-interaction taken out, traps its hole, and the hybrid binds it less than that study does, and by under 0.6 eV if at all, on a structure from that study. Whatever that state's energy, the charges +1 and −1 cross 0.18 eV above the valence-band top and 4.29 eV below the conduction-band bottom, so the acceptor level is at least that deep.", "Counting from the valence-band top, the study from r²SCAN's energies, in the same gap, has (0/−1) at 0.89 eV. That study's energy at a charge of 0 isn't plain r²SCAN's, whose self-interaction tends to spread a carrier. The trapped hole's energy is taken from its orbital, as calculated in the same structure without that carrier.", "At a charge of −1, it has 6 O at 2.14 to 2.17 Å, where Mg had 6 O at 2.10 Å. At a charge of +1, it has 6 O at 1.90 to 2.25 Å, where Mg had 6 O at 2.10 Å, and lies 0.3 Å off the site, and two O have formed a bond of 1.58 Å.", "At a charge of +1, HSE06 leaves a force of 0.9 eV/Å, net of any in the perfect cell, on an atom, so that state might gain up to some tenths of an eV by relaxing. With self-interaction taken out, the study in r²SCAN traps a hole 0.89 eV from the valence-band top, at a charge of 0. Methods can differ by half an eV or more on such a carrier, even on one structure.", "These further numbers aren't settled. A state at a charge of 0 isn't counted, since a carrier is bound less than in r²SCAN with its self-interaction taken out. If it is counted, then by HSE06's own states, at +1, 0 and −1, (+1/0) lies 0.05 eV above the valence-band top, and (0/−1) lies 0.31 eV above the valence-band top. The energy of so spread a hole depends on the cell. At its one k-point, the perfect crystal's highest filled level lies 0.07 eV below the valence-band top, and the hole gains up to 0.17 eV by exchange with itself.", "No starting structure put a second hole into the first one's distortion, so a state with two may lie lower than any here, which would deepen its level or add one.", "HSE06 often makes so wide a gap too narrow, by a few tenths of an eV or, in the widest, by over 2 eV, so levels may lie further from one edge or both than is given, and one just inside the true gap may be missed."]}, "run_times": {"this_property": ["Our DFT code, r²SCAN single point (4 atoms, 256 k-points): 5 s on 4 vCPUs (AMD EPYC).", "Our DFT code, HSE06 single point with band energies (4 atoms, 196 k-points, bands at 2 k-points): 9 s on 16 vCPUs (AMD EPYC).", "Our DFT code, r²SCAN single point with band energies (4 atoms, 500 k-points, bands at 4 k-points): 3 s on 4 vCPUs (AMD EPYC).", "Our DFT code, r²SCAN DFPT Γ-point phonons, permittivity and Born charges with their ground state (4 atoms, 256 k-points, further k-points of its own for the field's response): 10 s on 4 vCPUs (AMD EPYC).", "pydefect, finite-size charge corrections, 14 runs: 2 s each on 4 vCPUs (Intel Xeon), summing to 28 s.", "Its runs, timed or not, include those on the perfect crystal, and the semilocal search for the defect's structures."]}}